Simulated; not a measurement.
{"series": "Capture at the levels of Os_Mg in rock-salt MgO", "what_changes": "the charge", "about": "These values are gathered from the members' own records, and the series may have further members that aren't given here. A pair of members is compared in the methods that have both. The methods disagree on it if two put it in opposite orders, each by more than any stated margin, and it's otherwise too close to tell if one is within that margin. Signs are counted likewise. A percentage is null where the mean size is within the margin. Agreement between methods doesn't show that they're right.", "quantities": [{"quantity": "the level above the valence band, in eV", "methods_and_checks": ["DFT, in supercells of 120 to 224 sites, with the screened hybrid HSE06, r²SCAN with 1/ε∞ of exact exchange (DD-r²SCAN), the middle-range hybrid HISS and plain r²SCAN. Each has its own band edges and its own curves, along the line between the two charges' minima. A small v is a vacancy. HSE06's levels passed their lab check, missing 55 measured ones, mostly in Si, Ge and GaN, by 0.13 eV on average (10% of the gap), while HISS's and r²SCAN's failed it. HSE06's differences within a host missed by 0.14 eV, nearly their own mean size, its only three in oxides were about 0.4 eV too shallow, and no gate oxide or silicon nitride was checked."], "members": [{"member": "(+3/+2)", "note": "Its own record has further notes.", "HSE06": 1.44, "DD-r²SCAN": 2.4, "HISS": 1.86, "r²SCAN": 0.82}, {"member": "(+2/+1)", "note": "Its own record has further notes.", "HSE06": 2.5, "DD-r²SCAN": 3.53, "HISS": 3.04, "r²SCAN": 1.82}, {"member": "(+1/0)", "note": "Its own record has further notes.", "HSE06": 3.54, "DD-r²SCAN": 4.64, "HISS": 4.21, "r²SCAN": 2.82}, {"member": "(0/-1)", "HSE06": 6.48, "DD-r²SCAN": 7.59, "HISS": 7.29, "r²SCAN": 5.65}], "agreement": {"margin": 0.03, "all methods": {"on_each_member's_sign": {"agree": 4, "disagree": 0}, "on_each_pair's_order": {"agree": 6, "disagree": 0}}, "DD-r²SCAN against HSE06": {"on_each_member's_sign": {"agree": 4, "disagree": 0}, "on_each_pair's_order": {"agree": 6, "disagree": 0}, "mean_difference": 1.05, "mean_absolute_difference_as_percent_of_the_mean_size": 30.1, "mean_absolute_difference_in_changes_between_members_as_percent_of_their_mean_size": 3.2}, "HISS against HSE06": {"on_each_member's_sign": {"agree": 4, "disagree": 0}, "on_each_pair's_order": {"agree": 6, "disagree": 0}, "mean_difference": 0.61, "mean_absolute_difference_as_percent_of_the_mean_size": 17.5, "mean_absolute_difference_in_changes_between_members_as_percent_of_their_mean_size": 8.0}, "r²SCAN against HSE06": {"on_each_member's_sign": {"agree": 4, "disagree": 0}, "on_each_pair's_order": {"agree": 6, "disagree": 0}, "mean_difference": -0.713, "mean_absolute_difference_as_percent_of_the_mean_size": 20.4, "mean_absolute_difference_in_changes_between_members_as_percent_of_their_mean_size": 4.1}}}, {"quantity": "the mean of the two charges' relaxation energies, in eV", "methods_and_checks": ["DFT, in supercells of 120 to 224 sites, with the screened hybrid HSE06, r²SCAN with 1/ε∞ of exact exchange (DD-r²SCAN), the middle-range hybrid HISS and plain r²SCAN. Each has its own band edges and its own curves, along the line between the two charges' minima. A small v is a vacancy. These missed their lab check: 20 in HSE06, mostly in GaN, were too large by 0.17 eV on average (53% of their mean), as an offset and not a factor, though changes within a host were good to 28%."], "members": [{"member": "(+3/+2)", "note": "Its own record has further notes.", "HSE06": 1.12, "DD-r²SCAN": 1.2, "HISS": 1.21, "r²SCAN": 1.06}, {"member": "(+2/+1)", "note": "Its own record has further notes.", "HSE06": 1.17, "DD-r²SCAN": 1.25, "HISS": 1.25, "r²SCAN": 1.12}, {"member": "(+1/0)", "note": "Its own record has further notes.", "HSE06": 1.19, "DD-r²SCAN": 1.25, "HISS": 1.26, "r²SCAN": 1.14}, {"member": "(0/-1)", "note": "HSE06's, DD-r²SCAN's, HISS's and r²SCAN's rest on an extended curve.", "HSE06": 1.82, "DD-r²SCAN": 1.96, "HISS": 1.95}]}, {"quantity": "the classical barrier to capturing an electron, in eV, where the level is in the gap and the curves give one under 2.5", "methods_and_checks": ["DFT, in supercells of 120 to 224 sites, with the screened hybrid HSE06, r²SCAN with 1/ε∞ of exact exchange (DD-r²SCAN), the middle-range hybrid HISS and plain r²SCAN. Each has its own band edges and its own curves, along the line between the two charges' minima. A small v is a vacancy. These missed their lab check: half of 16 in HSE06 were 0.12 to 2.3 eV where the measured activation energy is under 0.09, so a high one doesn't show that the real capture is slow."], "members": [{"member": "(+3/+2)", "note": "Its own record has further notes. HSE06's is over 2.5."}, {"member": "(+2/+1)", "note": "Its own record has further notes. HSE06's and r²SCAN's rest on an extended curve."}, {"member": "(+1/0)", "note": "Its own record has further notes."}, {"member": "(0/-1)", "note": "HSE06's and r²SCAN's rest on an extended curve."}]}, {"quantity": "the classical barrier to capturing a hole, in eV, where the level is in the gap and the curves give one under 2.5", "methods_and_checks": ["DFT, in supercells of 120 to 224 sites, with the screened hybrid HSE06, r²SCAN with 1/ε∞ of exact exchange (DD-r²SCAN), the middle-range hybrid HISS and plain r²SCAN. Each has its own band edges and its own curves, along the line between the two charges' minima. A small v is a vacancy. These missed their lab check: half of 16 in HSE06 were 0.12 to 2.3 eV where the measured activation energy is under 0.09, so a high one doesn't show that the real capture is slow."], "members": [{"member": "(+3/+2)", "note": "Its own record has further notes.", "HSE06": 0.02, "HISS": 0.09, "r²SCAN": 0.01}, {"member": "(+2/+1)", "note": "Its own record has further notes. HSE06's, DD-r²SCAN's and HISS's rest on an extended curve."}, {"member": "(+1/0)", "note": "Its own record has further notes. HSE06's, DD-r²SCAN's, HISS's and r²SCAN's rest on an extended curve."}, {"member": "(0/-1)", "note": "HSE06's is over 2.5."}]}]}